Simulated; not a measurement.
{"fragment": "Al(CH2CHCH2)I2", "formula": "AlC3H5I2", "face": "CoAl(110)", "about": "Part of a network of reactions for the thermal atomic layer deposition of CoAl on itself. The slab was cut from the crystal at rev-vdW-DF2's lattice (a = 2.839 Å), and is 6.2 Å thick, with its lowest 50% of atoms held and Al and Co outermost. It's the face that NiAl and RhAl have lowest in rev-vdW-DF2, and its surface energy is 5% above that of CoAl's own lowest, (210), at the middle of the film's range of chemical potentials. In rev-vdW-DF2's tests of this slab with Cl, CO and an adatom, a finer k-mesh than the energies' moved an energy of adsorption by up to 0.02 eV (0.8%), a wider cell (where the site was the same) by 0.006 eV (0.3%), and more held layers by 0.04 eV (1.9%), where the percentages are of those energies' mean size. The clean slab has no moment in rev-vdW-DF2, but r²SCAN+rVV10 has a magnetic state that is 41 meV an atom lower, which isn't used.", "method": "Plane-wave PAW DFT. rev-vdW-DF2 made the structures and vibrations, from starts that learned potentials proposed, and r²SCAN+rVV10, optB88-vdW and RPBE are single points on those structures. optB88-vdW is close kin to rev-vdW-DF2, so their agreement shows little, and RPBE has no dispersion, so it binds large fragments too weakly. A star marks what is adsorbed. Each fragment is alone in its cell on a clean face, where a film that grows is crowded and rough. Energies are electronic, with no zero-point energy unless they say so. The slab is Al32Co32, with its lowest 32 atoms held, in a cell of 0.91 nm² by 25 Å, with a dipole correction. Its k-mesh is 2×2 shifted for structures and 3×3 shifted for energies, which are extrapolated from a Gaussian smearing of 0.2 eV. Each energy had a search for lower electronic states. rev-vdW-DF2's also tested for a magnet, and the other methods have spin only where it found one. Free molecules and solids were relaxed in rev-vdW-DF2 too, in cells and meshes of their own, and each method has one cutoff for them and the slab. Atoms count as bonded within 1.22 times the sum of their covalent radii plus 0.1 Å, and hollows of different stacking aren't told apart. Wavenumbers are with the slab held still, so by the reduced mass the stretch of a bond to one of its atoms is too low, by up to about half where that atom is much the lighter.", "search": "The learned potential PET-MAD relaxed 64 starts, which were made by docking it at random sites. It then tried 32 changes to the lowest. Another learned potential relaxed 96 more starts. DFT relaxed 5 of the proposed structures.", "known_errors": ["Against 9 binding energies of H, O and small molecules on Ru, Rh and Ir, derived from measurements, the mean absolute error was 0.33 eV (29% of the mean size) in rev-vdW-DF2, 0.49 (43%) in r²SCAN+rVV10, 0.33 (29%) in optB88-vdW and 0.29 (25%) in RPBE. In rev-vdW-DF2, all of them were too strong. RPBE's error is mostly that of NH₃ and two alkanes, which it binds too weakly or not at all. In rev-vdW-DF2, 7 differences between them of over 0.2 eV (0.61 on average) were 25% off, and 100% had the right sign. So rev-vdW-DF2 missed our pass mark (0.2 eV and 25%, with differences under 50% off and 85% right in sign). Trends between faces are barely tested. No measured case had a halogen, a precursor or a large ligand, or was on Mo or a compound.", "In all 26 whole reactions that were checked against tabulated enthalpies (of metal halides, carbonyls and RuO₄), all four methods put the way from the gaseous precursor to the film too far uphill, by a mean 1.6 to 1.9 eV a molecule (47% to 57% of the mean size). Their spread doesn't show this error, and how it's shared among the steps is unknown.", "A random 75 early fragments were searched again, about three times as hard and from another seed. In rev-vdW-DF2 that found a state over 0.1 eV lower (3% of a mean formation energy) in 6 of them, by at most 0.8 eV. The larger ones among them had had about 50 to 65 starts on PET-MAD, where later ones have 112."], "first_starts_that_became_something_else_on_PET-MAD": {"Al(CH2CHCH2)* + 2 I*": 32, "Al(CH2CHCH2)I* + I*": 16}, "adsorption_energy_eV": {"reaction": "Al(CH2CHCH2)I2(g) → Al(CH2CHCH2)I2*", "rev-vdW-DF2": -3.63, "r²SCAN+rVV10": -4.12, "optB88-vdW": -3.29, "RPBE": -1.49, "range": "2.63 eV, 84% of their mean size (0.83 eV without RPBE)", "signs": "agree"}, "formation_energy_eV": {"reaction": "Al(solid) + 3 CH4(g) + 2 HI(g) → Al(CH2CHCH2)I2* + 4.5 H2(g)", "rev-vdW-DF2": -2.17, "r²SCAN+rVV10": -2.37, "optB88-vdW": -2.09, "RPBE": 0.33, "range": "2.70 eV, 155% of their mean size (0.28 eV without RPBE)", "signs": "differ, but only by RPBE's"}, "desorption": {"about": "Whole, by detailed balance with an ideal gas, assuming that every collision sticks with no barrier, on 15 sites a nm². It may react sooner. The adsorbate's atoms vibrate harmonically on a rigid slab, with imaginary modes and those under 50 cm⁻¹ raised to that, which understates the entropy of what is loosely bound.", "°C": [200, 300, 400], "rev-vdW-DF2_zero_point_change_on_adsorbing_eV": -0.04, "free_energy_of_adsorption_at_10_Pa_eV": {"rev-vdW-DF2": [-2.1, -1.78, -1.46], "r²SCAN+rVV10": [-2.59, -2.27, -1.95], "optB88-vdW": [-1.76, -1.44, -1.12], "RPBE": [0.04, 0.37, 0.69]}, "log10_rate_constant_per_s": {"rev-vdW-DF2": [-18.8, -12.0, -7.4], "r²SCAN+rVV10": [-23.9, -16.3, -11.0], "optB88-vdW": [-15.1, -9.0, -4.8], "RPBE": [4.1, 6.9, 8.7], "range": [28.0, 23.2, 19.7], "range_without_RPBE": [8.8, 7.3, 6.2]}}, "in_rev-vdW-DF2": {"bonded": "Al to 2 Al and 2 Co; C to 1 Co; C to 1 Al and 2 Co; H to 1 Co; I to 2 Al and 2 Co (×2)", "bonds_to_the_slab_Å": {"Al1–Co(s)": [2.37, 2.37], "Al1–Al(s)": [2.54, 3.1], "C2–Co(s)": [2.01], "C5–Co(s)": [2.15, 2.3], "C5–Al(s)": [2.43], "H6–Co(s)": [1.77], "I10–Co(s)": [2.62, 2.74], "I10–Al(s)": [3.04, 3.22], "I11–Co(s)": [2.63, 2.75], "I11–Al(s)": [3.02, 3.23]}, "own_bonds_Å": {"C2–C5": 1.46, "C5–H6": 1.16, "Al1–C7": 2.02, "C5–C7": 1.55, "Al1–I10": 3.08, "Al1–I11": 3.08}, "bader_charge_e": -0.47, "bader_charges_e": {"Al1": 1.54, "C2": -0.2, "C5": -0.34, "C7": -0.63, "I10": -0.41, "I11": -0.43}, "work_function_eV": {"clean": 5.0, "with_it": 3.96}, "d_band_centre_of_the_bonded_atoms_when_clean_eV": -0.72, "largest_move_of_a_slab_atom_Å": 0.27, "wavenumbers_cm-1": "36 40 56 61 93 100 123 136 173 179 241 303 342 370 454 595 619 723 815 919 963 1054 1070 1111 1166 1328 1359 1421 2253 2882 2922 2979 3019", "poses_and_their_eV_above_it_on_the_structures_mesh": [["Al to 2 Al and 2 Co; C to 1 Co; C to 1 Al and 2 Co; H to 1 Co; I to 2 Al and 2 Co (×2)", 0.0], ["Al to 2 Al and 2 Co; I to 2 Al and 2 Co (×2)", 0.06], ["Al to 2 Al and 1 Co; C to 1 Co; C to 1 Al and 2 Co; H to 1 Co; I to 1 Co (×2)", 0.08]], "structure_Å": "Al1 0.00 0.00 1.77; C2 2.80 -3.16 1.87; H3 3.86 -3.36 2.12; H4 2.15 -3.74 2.53; C5 2.46 -1.76 1.65; H6 3.42 -1.11 1.62; C7 1.46 -1.09 2.64; H8 2.04 -0.47 3.34; H9 0.98 -1.90 3.22; I10 1.21 2.80 2.20; I11 -2.25 -2.05 2.21; Al(s) -2.07 1.47 -0.01; Al(s) 1.25 -0.88 -0.27; Co(s) 0.43 1.45 -0.06; Co(s) -1.23 -0.89 -0.06; Co(s) 2.14 -3.08 -0.02; Co(s) 3.66 -0.93 -0.12; Al(s) -0.50 3.82 -0.10; Al(s) 2.96 1.41 -0.11; Co(s) 2.01 3.68 -0.15; Al(s) -0.33 -3.25 -0.09; Al(s) -3.76 -0.79 -0.08; Co(s) -2.80 -3.12 -0.13"}, "doubts": ["Some of these results are doubtful; see the notes after them."], "notes_on_the_results": {"doubts": ["In DFT 2 of its 5 starts didn't stay whole, and the lowest of those became Al(CH2CHCH2)I* + I*, so this minimum may be a high and short-lived one, whose energy is no guide to how strongly the face binds it."]}, "run_times": ["a search for a fragment's poses with the learned potential PET-MAD (75 atoms): 319 s on 16 vCPUs (AMD EPYC).", "relaxations with a learned potential, and not DFT (75 atoms): 15 s on one shared H100.", "rev-vdW-DF2 relaxation of a slab, 6 runs (64 to 75 atoms): 17 to 165 s each on 16 vCPUs (AMD EPYC).", "rev-vdW-DF2 single point on a slab, with a search for lower electronic states, 4 runs (64 to 75 atoms): 11 to 415 s each on 16 vCPUs (AMD EPYC).", "r²SCAN+rVV10 single point on a slab, with a search for lower electronic states, 2 runs (64 to 75 atoms): 66 to 187 s each on 16 vCPUs (AMD EPYC).", "optB88-vdW single point on a slab, with a search for lower electronic states, 2 runs (64 to 75 atoms): 23 to 67 s each on 16 vCPUs (AMD EPYC).", "RPBE single point on a slab, with a search for lower electronic states, 2 runs (64 to 75 atoms): 18 to 38 s each on 16 vCPUs (AMD EPYC).", "rev-vdW-DF2 force constants of an adsorbate by finite differences in the DFT code, 2 runs (75 atoms): 242 to 490 s each on 16 vCPUs (AMD EPYC)."]}